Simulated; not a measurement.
{"formula": "Y5Cu", "space_group": "C2/m", "property": "relaxed structure and formation energy", "method": {"name": "r²SCAN", "program": "dft", "known_error": "On alloys and other crystals with few anions or none in our tests, it missed measured formation enthalpies by 0.05 eV per atom and volumes by 1.5% on average. Its competing phases and elements may have used any of our builds. Put on one zero, their energies agreed within 0.13 meV per atom in nine of ten, but about one magnetic run in fifty ended in another state."}, "notes": ["A learned potential took the relaxation's first steps, and DFT finished it. No distortion of lower symmetry was looked for, except any that an order of spins or orbitals brings, so the crystal may be unstable against one.", "The hull is built from a list of measured and predicted phases of these elements, in the same method. Most of those were relaxed by a learned potential and then loosely by DFT, which in a few left the potential's cell as it was.", "In our tests the cohesive energies of 22 transition metals missed by 0.4 eV per atom on average, and a compound carries its elements' errors in proportion.", "The states at the Fermi level are averaged over about 0.1 eV.", "A label such as Y1 counts that element's sites, in the structure's order.", "The formation energy is relative to hcp Y (ferromagnetic in r²SCAN, unlike the real metal; the moments lower that metal by about 40 meV per Y atom) and fcc Cu."], "caution": "Some of these results are doubtful; see the notes after them.", "structure": {"cell": {"a": 12.274, "b": 3.611, "c": 8.582, "beta": 112.52}, "sites": [["Y", "2a", 0, 0, 0], ["Y", "4i", 0.3305, 0, 0.2087], ["Y", "4i", 0.3683, 0, 0.6307], ["Cu", "2c", 0, 0, 0.5]], "relaxed_in": "r²SCAN", "before_relaxation": {"source": "a calculated one from the Alexandria database", "space_group": "C2/m", "cell": {"a": 12.152, "b": 3.627, "c": 8.463, "beta": 112.03}, "sites": [["Y", "2a", 0, 0, 0], ["Y", "4i", 0.3309, 0, 0.2053], ["Y", "4i", 0.3647, 0, 0.6339], ["Cu", "2c", 0, 0, 0.5]]}}, "values": {"formation_energy_eV_per_atom": -0.014, "energy_above_hull_meV_per_atom": 67, "cohesive_energy_eV_per_atom": 4.1, "band_gap_eV": 0.0, "states_at_fermi_level_per_eV_per_atom": 0.88, "unenhanced_sommerfeld_coefficient_mJ_per_K2_per_mol_of_atoms": 2.07, "density_g_per_cm3": 4.8, "volume_Å3_per_atom": 29.28, "magnetic_order": "antiferromagnetic", "kind_of_order_is_decided_in_this_method": true, "net_moment_μB_per_formula_unit": 0.0, "dimensions_of_bonding": 3, "is_polar": false, "nearest_neighbours_Å": {"Y–Cu": 2.92, "Y–Y": 3.42}, "neighbours": {"Y1": "12 Y at 3.46 to 3.75 Å", "Y2": "2 Cu at 3.14 Å and 11 Y at 3.42 to 3.82 Å", "Y3": "2 Cu at 2.92 Å (76° apart) and 10 Y at 3.42 to 3.70 Å", "Cu": "8 Y (4 at 2.92 and 4 at 3.14 Å) [cube]"}, "shortest_distances_of_other_pairs_Å": {"Cu–Cu": 3.61}, "lowest_mixture_of_other_formulas": [{"formula": "Y", "share_of_atoms": 0.667}, {"formula": "YCu", "space_group": "Pnma", "share_of_atoms": 0.333, "formation_energy_eV_per_atom": -0.242, "structure_is_from": "the Materials Project"}], "energy_above_that_mixture_meV_per_atom": 67}, "notes_on_the_results": {"notes": ["Another structure of this formula, one from Alexandria in space group P4/mmm, lies 4 meV per atom above the crystal, which counts as a tie, and has nearly the same volume.", "DFT often gives a metal weak moments that the real one lacks, so this one's may not be real.", "In its magnetic order, a distortion shifts atoms by up to 0.03 Å, which is averaged out in the structure that is given."]}, "run_times": {"relaxation_and_ground_state": ["The learned potential PET-MAD, first guess at the structure, which DFT may not use (6 atoms): 12 s on 4 vCPUs (AMD EPYC).", "r²SCAN single point, 2 runs (6 atoms): 11 s (288 k-points, light settings) and 21 s (60 k-points, spin-polarised) on 4 vCPUs (Intel Xeon).", "r²SCAN single point, 13 runs (spin-polarised): from 13 s (6 atoms, 288 k-points, light settings) to 5.1 min (24 atoms, 72 k-points, light settings) on 16 vCPUs, summing to 15 min.", "r²SCAN relaxation, 4 runs (spin-polarised): from 25 s (6 atoms, 240 k-points, 5 steps) to 3.1 min (24 atoms, 60 k-points, 5 steps) on 16 vCPUs (AMD EPYC), summing to 7.8 min.", "r²SCAN single point with band energies (24 atoms, 150 k-points, bands at 110 k-points, spin-polarised): 3.1 min on 16 vCPUs (AMD EPYC).", "Together these used 6.9 vCPU-hours."]}}